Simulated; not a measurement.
{"formula": "BaHfSe2S", "space_group": "P4/mmm", "property": "lattice thermal conductivity", "of": {"temperature_K": 300}, "method": {"name": "harmonic phonons by finite displacements in r²SCAN+rVV10", "program": "Our DFT code for the forces and phonopy 4.13 for the interpolation, with our own scripts for the force constants and sums", "known_error": "In our tests of r²SCAN, 11 of 136 crystals with a measured structure had an imaginary mode, and in 7 crystals whose lowest mode was at 20i to 73i cm⁻¹, VASP's lay within 9 cm⁻¹ of it."}, "notes": ["The values leave out spin–orbit coupling.", "The remaining notes are on the crystal's structure and ground state.", "With spin–orbit coupling a gap in r²SCAN+rVV10 is usually too narrow, so it needn't be nearer the real one than the gap without."], "caution": "Some of these results are doubtful; see the notes after them.", "values": {"conductivity_W_per_m_K": null}, "structure": {"cell": {"a": 5.226, "c": 4.934}, "sites": [["Ba", "1a", 0, 0, 0], ["Hf", "1d", 0.5, 0.5, 0.5], ["Se", "2e", 0, 0.5, 0.5], ["S", "1c", 0.5, 0.5, 0]], "relaxed_in": "r²SCAN+rVV10", "starting_structure": "a calculated one from the Alexandria database"}, "ground_state": {"method": "r²SCAN+rVV10", "program": "our DFT code", "energy_above_hull_meV_per_atom": 73, "magnetic_order": "none"}, "notes_on_the_results": {"notes": ["No conductivity was calculated, since the Boltzmann equation needs every phonon to be real.", "There are imaginary modes at 5 of the 7 wavevectors that were calculated. The lowest calculated mode is 82i cm⁻¹ at A. It has 59% of its kinetic energy on Se and 36% on S. S moves furthest. So the crystal would distort at 0 K, unless zero-point motion prevents it. Heat can make such a structure stable, which harmonic phonons can't show.", "The remaining notes are on the crystal's structure and ground state.", "At its size, the gap in r²SCAN+rVV10 is typically 20 to 40% too narrow, by our tests, and can be under half the real one."]}, "run_times": {"this_property": ["Our DFT code, r²SCAN+rVV10 single point (5 atoms, 432 k-points): 19 s on 4 vCPUs (Intel Xeon).", "Our DFT code, r²SCAN+rVV10 single point, 25 runs: from 7 s (5 atoms, 432 k-points) to 85 s (20 atoms, 108 k-points) on 16 vCPUs, summing to 11 min.", "Our DFT code, r²SCAN DFPT permittivity and Born charges with their ground state (5 atoms, 180 k-points, 9×9×9 k-mesh for the density and further k-points of its own for the field's response): 3.0 min on 4 vCPUs (Intel Xeon).", "phonopy, phonon spectrum and thermal properties from given force constants (5 atoms): 2 s on 4 vCPUs (AMD EPYC).", "phonopy, phonon density of states from given force constants (5 atoms): 2 s on 4 vCPUs (AMD EPYC).", "Together these used 3.1 vCPU-hours."]}}